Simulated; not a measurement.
{"formula": "CaS", "space_group": "Fm-3m", "property": "the optical frequencies, with the atoms that move in each", "method": {"name": "lattice dynamics at Γ, starting from the crystal as relaxed in BLYP", "program": "our DFT code", "run_in": "BLYP", "as_run": ["Our DFT code calculated the vibrations at Γ by perturbation theory in BLYP, for the relaxed crystal."], "in_general": "The harmonic frequencies at the zone centre of the primitive cell are calculated in the ground state's own method and magnetic order, for a metal or an insulator. They leave out the longitudinal shift, anharmonicity and the rest of the zone, so they can't show that a crystal is stable. Against 15 or more crystals' measurements, r²SCAN's and HSE06's highest frequency was typically 2 or 3% off, more if soft. Our DFT code gives the force constants, or VASP the forces on displaced atoms, from which our own scripts take them. The scripts impose the crystal's symmetry and the acoustic sum rule, and find the modes."}, "notes": ["Our DFT code calculated the vibrations at Γ by perturbation theory in BLYP, for the relaxed crystal."], "structure": {"cell": {"a": 5.784}, "sites": [["Ca", "4a", 0, 0, 0], ["S", "4b", 0.5, 0.5, 0.5]], "relaxed_in": "BLYP", "starting_structure": "a measured one from the Crystallography Open Database"}, "values": {"lowest_optical_vibration_at_Γ_in_cm⁻¹": 199, "highest_vibration_at_Γ_without_the_longitudinal_shift_in_cm⁻¹": 199}, "notes_on_the_results": {"notes": ["Optical vibrations at Γ in cm⁻¹: 199 (×3). Its kinetic energy is 56% S and 44% Ca. In a polar crystal these are the transverse frequencies.", "Each element's frequency in cm⁻¹, if one of its atoms moved in every primitive cell, all in step, with the other atoms held, as a root mean square over sites and directions: Ca 132 and S 148. The root mean square of all the frequencies at Γ, with the three acoustic ones as zero, is 140 cm⁻¹."]}, "run_times": {"this_calculation": ["Our DFT code, BLYP DFPT Γ-point phonons with their ground state (2 atoms, 6×6×6 k-mesh): 5 s on 4 vCPUs (Intel Xeon)."]}}